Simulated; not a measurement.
{"formula": "C32H30O8S2", "space_group": "P-1", "property": "orbital make-up of the electronic states", "method": {"name": "r²SCAN+rVV10, with Löwdin's projections of the states", "program": "our DFT code", "known_error": "In our tests on 61 crystals, our DFT code and VASP agreed within 0.05 eV on a centre and 1 point on a share nine times in ten, but another choice of orbitals often changes a share by 10 to 60% of itself, and typically moves a centre by 0.1 eV, or by 0.3 for an early metal's d and 0.7 for a metal's p."}, "notes": ["Our DFT code projects the states on free atoms' orbitals, made orthogonal by Löwdin's method, and our own script averages over energy, so counts and shares are approximate.", "A shell's centre is the mean energy of the middle 80% of its filled states, over all its element's atoms, and its marks are the means around their 10% and 90% points. Its count includes its share of the bonds, so a formally empty shell has one too.", "Energies are from the valence-band top, and states are counted down to −12 eV. A shell may have gaps between its marks, so its centre is a mean and needn't be a level. Weight in a distant band can pull a mark far out, and the centre too.", "The shares of the highest filled and the lowest empty state are means over any states that are degenerate with them. Those within 0.3 eV can differ, since a flatter band nearby can outweigh that state.", "The rest of the states lies in shells that aren't named, such as most elements' outer s, or in no orbital, as between the atoms."], "caution": "Some of these results are doubtful; see the notes after them.", "values": {"filled_shells": {"C 2p": {"electrons_per_atom": 2.7, "centre_eV": -5.97, "lower_mark_eV": -9.9, "upper_mark_eV": -2.4}, "H 1s": {"electrons_per_atom": 0.6, "centre_eV": -6.81, "lower_mark_eV": -10.9, "upper_mark_eV": -4.2}, "O 2p": {"electrons_per_atom": 4.6, "centre_eV": -5.65, "lower_mark_eV": -9.9, "upper_mark_eV": -2.8}, "S 3p": {"electrons_per_atom": 4.0, "centre_eV": -3.26, "lower_mark_eV": -7.2, "upper_mark_eV": -1.3}}, "shares_within_0.3_eV_of_the_valence_band_top_percent": {"C 2p": 93, "S 3p": 4, "the rest": 2}, "shares_within_0.3_eV_of_the_conduction_band_bottom_percent": {"C 2p": 95, "S 3p": 1, "the rest": 4}, "shares_of_the_highest_filled_state_percent": {"C 2p": 91, "S 3p": 6, "the rest": 2}, "shares_of_the_lowest_empty_state_percent": {"C 2p": 95, "S 3p": 1, "the rest": 4}}, "structure": {"cell": {"a": 4.989, "b": 10.437, "c": 13.218, "alpha": 100.43, "beta": 93.27, "gamma": 94.33}, "sites": [["C", "2i", 0.022, 0.2248, 0.2812], ["C", "2i", 0.0531, 0.8657, 0.4873], ["C", "2i", 0.0696, 0.2533, 0.9911], ["C", "2i", 0.1089, 0.7338, 0.4701], ["C", "2i", 0.1242, 0.0838, 0.4388], ["C", "2i", 0.1347, 0.8951, 0.7834], ["C", "2i", 0.1561, 0.7066, 0.0715], ["C", "2i", 0.1801, 0.9513, 0.4249], ["C", "2i", 0.2887, 0.6844, 0.4001], ["C", "2i", 0.3497, 0.5516, 0.3853], ["C", "2i", 0.3538, 0.8979, 0.3513], ["C", "2i", 0.3482, 0.4106, 0.7457], ["C", "2i", 0.3587, 0.8569, 0.8491], ["C", "2i", 0.3995, 0.2824, 0.7333], ["C", "2i", 0.4168, 0.7694, 0.3391], ["C", "2i", 0.475, 0.4942, 0.6852], ["H", "2i", 0.0085, 0.9546, 0.8346], ["H", "2i", 0.0041, 0.6679, 0.5121], ["H", "2i", 0.1223, 0.2855, 0.233], ["H", "2i", 0.091, 0.7035, 0.1487], ["H", "2i", 0.1142, 0.7151, 0.6735], ["H", "2i", 0.2205, 0.9588, 0.7343], ["H", "2i", 0.2119, 0.6097, 0.0387], ["H", "2i", 0.2096, 0.4508, 0.8008], ["H", "2i", 0.2574, 0.4875, 0.4322], ["H", "2i", 0.3266, 0.78, 0.0799], ["H", "2i", 0.3026, 0.2169, 0.7781], ["H", "2i", 0.3882, 0.3137, 0.0773], ["H", "2i", 0.3292, 0.08, 0.0612], ["H", "2i", 0.439, 0.9605, 0.3023], ["H", "2i", 0.4298, 0.5953, 0.6963], ["O", "2i", 0.0979, 0.138, 0.9945], ["O", "2i", 0.2391, 0.3507, 0.0402], ["O", "2i", 0.3731, 0.743, 0.8608], ["O", "2i", 0.4661, 0.0462, 0.1067], ["S", "2i", 0.293, 0.1883, 0.3664]], "relaxed_in": "r²SCAN+rVV10", "starting_structure": "a measured one from the Crystallography Open Database"}, "ground_state": {"method": "r²SCAN+rVV10", "program": "our DFT code", "energy_above_hull_meV_per_atom": 148, "magnetic_order": "none"}, "notes_on_the_results": {"notes": ["What a shell has below the lowest energy that is counted, as in the 2s bands of N, O and F, is left out, so its count can be short. That limit may run through a band here, so the marks and centres of H 1s may depend on it.", "The remaining notes are on the crystal's structure and ground state.", "In our tests on crystals of molecules, so narrow a gap in r²SCAN+rVV10 was typically 25 to 40% narrower than HSE06's, which may itself be too narrow."]}, "run_times": {"this_property": ["Our DFT code, r²SCAN+rVV10 single point with density of states (72 atoms, 54 k-points, 330-point k-mesh for the density of states): 2.8 min on 16 vCPUs (AMD EPYC)."]}}